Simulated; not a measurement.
{"formula": "LiBiF6", "space_group": "R-3", "property": "relaxed structure and formation energy", "method": {"name": "r²SCAN", "program": "dft", "known_error": "On oxides and halides in our tests, it missed measured formation enthalpies by 0.07 eV per atom and volumes by 1% on average. Its competing phases and elements may have used one too. Put on one zero, their energies agreed within 0.13 meV per atom in nine of ten, but about one magnetic run in fifty ended in another state."}, "notes": ["A learned potential took the relaxation's first steps, and DFT finished it. No distortion of lower symmetry was looked for, except any that an order of spins or orbitals brings, so the crystal may be unstable against one.", "The values with spin–orbit coupling rest on a further run, with no atom moved. All the others leave it out. In our tests on four compounds of Pb, formation energies lay 0.12 eV per atom below measured enthalpies on average without the coupling, and 0.03 below with it.", "The hull is built from a list of measured and predicted phases of these elements, in the same method. Most of those were relaxed by a learned potential and then loosely by DFT, which in a few left the potential's cell as it was.", "Without spin–orbit coupling, which lowers free atoms of Tl, Pb, Bi and Po, the cohesive energy is too high.", "The formation energy is relative to bcc Li, rhombohedral Bi and F₂ molecules.", "The gap of a halide in r²SCAN is typically 25 to 35% too narrow, by our tests."], "structure": {"cell": {"a": 5.113, "c": 14.006}, "sites": [["Li", "3a", 0, 0, 0], ["Bi", "3b", 0, 0, 0.5], ["F", "18f", 0.0001, 0.3627, 0.7505]], "relaxed_in": "r²SCAN", "before_relaxation": {"source": "a calculated one from the Materials Project", "space_group": "R-3", "cell": {"a": 5.062, "c": 13.997}, "sites": [["Li", "3a", 0, 0, 0], ["Bi", "3b", 0, 0, 0.5], ["F", "18f", 0.0035, 0.3573, 0.7494]]}}, "values": {"formation_energy_eV_per_atom": -2.356, "energy_above_hull_meV_per_atom": 0, "cohesive_energy_eV_per_atom": 3.5, "band_gap_eV": 3.73, "gap_is_direct": false, "least_direct_gap_eV": 3.76, "density_g_per_cm3": 5.18, "volume_Å3_per_atom": 13.21, "magnetic_order": "none", "formation_energy_with_spin_orbit_eV_per_atom": -2.29, "band_gap_with_spin_orbit_eV": 3.77, "least_direct_gap_with_spin_orbit_eV": 3.78, "dimensions_of_bonding": 3, "is_polar": false, "nearest_neighbours_Å": {"Bi–F": 2.0, "Li–F": 2.01}, "neighbours": {"Li": "6 F at 2.01 Å [LiF₆ octahedron]", "Bi": "6 F at 2.00 Å [BiF₆ octahedron]", "F": "1 Bi at 2.00 Å and 1 Li at 2.01 Å"}, "shortest_distances_of_other_pairs_Å": {"Li–Bi": 3.76}, "lowest_mixture_of_other_formulas": [{"formula": "BiF5", "space_group": "I4/m", "share_of_atoms": 0.75, "formation_energy_eV_per_atom": -1.941, "structure_is_from": "the Materials Project"}, {"formula": "LiF", "space_group": "Fm-3m", "share_of_atoms": 0.25, "formation_energy_eV_per_atom": -3.171, "structure_is_from": "the Materials Project"}], "energy_above_that_mixture_meV_per_atom": -108}, "measured": ["Measured: volume 13.55 Å³/atom (diffraction)."], "notes_on_the_results": {"notes": ["Through its 6 F, Li shares corners with 6 Bi. Through its 6 F, Bi shares corners with 6 Li.", "Learned potentials relaxed some other structures of this formula and put them higher, and DFT didn't calculate them. The nearest is in space group P4_2/mcm, and is estimated to lie about 70 meV per atom higher.", "The relaxed crystal is itself among the listed phases, one from the Materials Project, and the Materials Project or the COD lists a sample in its space group.", "No moments survive from a start with parallel spins.", "The band gap is indirect, from a point near k = (0.25, −0.09, 0.29) to Γ. The least direct gap lies at Γ. Here k is in the reciprocal axes of the conventional cell."]}, "run_times": {"relaxation_and_ground_state": ["r²SCAN single point, 3 runs (8 atoms): from 5 s (4×4×4 k-mesh) to 7 s (432 k-points) on 4 vCPUs (AMD EPYC), summing to 18 s.", "r²SCAN relaxation (8 atoms, 98 k-points, 7 steps): 9 s on 4 vCPUs (AMD EPYC).", "r²SCAN single point with band energies, 2 runs (8 atoms, 98 k-points): 3 s (bands at 25 k-points) and 8 s (bands at 91 k-points) on 4 vCPUs (AMD EPYC).", "r²SCAN+SOC single point with band energies (8 atoms, 4×4×4 k-mesh, bands at 9 k-points): 5 s on 4 vCPUs (AMD EPYC).", "Together these used 2.9 vCPU-minutes."]}}